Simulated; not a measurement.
{"formula": "Au", "space_group": "R-3m", "property": "electric field gradients and quadrupole couplings", "method": {"name": "r²SCAN", "program": "dft", "known_error": "These runs use's own PAW data, which differ from the ground state's."}, "notes": ["The gradients are for atoms at rest. Vzz is the tensor's principal value of largest size. A coupling is the size of eQVzz/h, for the isotope's tabulated quadrupole moment Q (Stone, IAEA, INDC(NDS)-0833, 2021). A site's number counts its element's sites in the structure's order.", "Spin–orbit coupling is left out, which can move the gradients at and beside Au. In our tests it moved some heavy elements' by next to nothing, and Bi's in Bi₂Se₃ by over half."], "caution": "Some of these results are doubtful; see the notes after them.", "values": {"sites": {"Au1": {"Vzz_1e21_V_per_m2": 0.79, "asymmetry": 0.0, "Vzz_axis": "along c", "isotope": "197Au", "quadrupole_coupling_size_MHz": 10.4, "highest_NQR_line_MHz": 5.22}, "Au2": {"Vzz_1e21_V_per_m2": 1.11, "asymmetry": 0.0, "Vzz_axis": "along c", "isotope": "197Au", "quadrupole_coupling_size_MHz": 14.7, "highest_NQR_line_MHz": 7.33}}}, "structure": {"cell": {"a": 2.9, "c": 21.702}, "sites": [["Au", "3a", 0, 0, 0], ["Au", "6c", 0, 0, 0.2224]], "relaxed_in": "r²SCAN", "starting_structure": "a calculated one from the Open Quantum Materials Database"}, "ground_state": {"method": "r²SCAN", "program": "dft", "energy_above_hull_meV_per_atom": 3, "magnetic_order": "none"}, "notes_on_the_results": {"notes": ["At Au1, a coarser mesh of k-points changes the gradient by 6%.", "At Au2, a coarser mesh of k-points changes the gradient by 8%.", "By Löwdin's projections in the DFT code, Au1's d orbitals hold 9.78 electrons, and dxy + dx²−y² − (dxz + dyz)/2 − dz² is 0.00, with z along the axis of Vzz; Au2's d orbitals hold 9.78 electrons, and dxy + dx²−y² − (dxz + dyz)/2 − dz² is 0.00, with z along the axis of Vzz. These counts move charge from anions to cations, so they compare only between sites with like neighbours, and to about 0.03 electron. A positive imbalance makes Vzz more positive, but uneven p orbitals, which aren't counted, often outweigh it.", "The gradient at Au1 and Au2 is less sure than the known error says. Those of linear gold(I) were 11 to 38% too small, and those of square-planar gold(III) up to 1.9 mm/s off, most of all where the measured one is near zero.", "The remaining notes are on the crystal's structure and ground state.", "r²SCAN puts another form of this element lower, and its energy above the hull is measured from that."]}, "run_times": {"this_property": ["r²SCAN single point with electric field gradients (3 atoms, 21,168 k-points): 2.3 min on 4 vCPUs (Intel Xeon).", "r²SCAN single point with electric field gradients on a coarser k-mesh as a check (3 atoms, 9,216 k-points): 33 s on 4 vCPUs (Intel Xeon).", "r²SCAN single point (3 atoms, 5,488 k-points): 14 s on 4 vCPUs (AMD EPYC).", "Together these used 12 vCPU-minutes."]}}